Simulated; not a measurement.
{"title": "On SnF₄(001), Sn(acac)₂ hands one acac to one Sn atom, and leaves with one of the surface's halogen atoms", "sort": "barrier of a ligand exchange", "process": "A model of a step in thermal atomic layer etching. Materials and reagents are varied systematically, so this pair needn't be a known or workable etch.", "equation": "F* + Sn(acac)₂ → acac* + SnF(acac)", "notation": "A star marks what is bound to the surface. Each gas is the one written molecule, though some would condense or form dimers, as those of Al and Ga do strongly. acac is acetylacetonate.", "surface": "SnF₄(001). The reacting atom is one of the top Sn atoms, chosen for its low coordination. It starts with 6 F as neighbours, of which 2 F are terminal. Only paths that hand the ligand to that atom were searched.", "series": [{"series": "On fluorides and fluorinated surfaces, Sn(acac)₂ hands one acac to a metal atom, and leaves with one of the surface's halogen atoms", "what_changes": "the surface", "here": "SnF₄(001)"}, {"series": "On SnF₄(001), a reagent hands one acac to one Sn atom, and leaves with one of the surface's halogen atoms", "what_changes": "the reagent", "here": "Sn(acac)₂"}], "method": {"slab": "The slab was cut from the crystal, at r²SCAN+rVV10's lattice, as a stoichiometric and nonpolar one whose ending the learned potential PET-MAD chose. Both its sides were relaxed in r²SCAN+rVV10 before its lowest atoms were held. For this record DFT relaxed all but the 40 held atoms of the slab's 150 (Sn₃₀F₁₂₀), in a periodic cell of 12.84 by 12.84 Å at 90° (1.65 nm²) that is 32.5 Å high.", "dft": "Plane-wave PAW DFT, with a cutoff of 570 eV (around which the plane waves fade out), the Γ point alone, Gaussian smearing of 0.02 eV and a dipole correction. Each gas is one molecule in a box, at the same cutoff. Structures were converged on r²SCAN+rVV10's own forces, to 0.03 eV/Å unless a doubt says otherwise, by our optimiser, in which a learned potential only chooses the next point. Each energy is then a single point with a search for lower electronic states, magnetic ones included. The values in HSE06-D3(BJ), rev-vdW-DF2, RPBE and ωB97M-V are such single points on r²SCAN+rVV10's structures, and not those methods' own minima or saddles. RPBE has no dispersion term, so can put a state that dispersion binds, as it does a large adsorbed molecule, far too high.", "search": "Paths were searched with the potential PET-MAD (PET-MAD-S 1.6, learned from r²SCAN without spin), with D3(BJ) added. From 60 choices of reacting atoms it relaxed 288 poses with the bonds half made, tried to climb from 54 of them to saddles, and drove the bonds from 20 other starts, and found 26 paths, repeats included. The choices were of these sorts: Sn goes to a terminal F of the same Sn atom; Sn goes to a terminal F that isn't bonded to that Sn atom; Sn goes to a bridging F of the same Sn atom. 7 of the lowest paths were then tried in DFT. The record gives one that runs downhill from the gas if there is one, and otherwise the lowest, preferring those without side reactions. Each saddle has a negative curvature in DFT, and was followed down on both sides. A lower path, or another reaction altogether, may exist. Any barrier between the gas and the path's start wasn't searched for in DFT. Where a path's products lie above its saddle, it was ranked mostly by their energy in the potential. The potential also searched for deeper bound states, from about 30 starts in which the ligand had already passed. In r²SCAN+rVV10, none had a rise to the products over 0.1 eV above the path's largest.", "zero_point_terms": "They are harmonic, from the vibrations of 14 atoms at and around the reacting bonds, with all the others held. None is given for a value whose free molecule isn't wholly among those atoms.", "warnings": "The optimiser's points go through the program's interface for dynamics, which can warn of a trajectory's energy whenever the search jumps to an unrelated structure. A real change of electronic state at a given structure shows against its single point, and is then listed as a doubt."}, "known_errors": ["This sort missed our check against the temperatures at which chlorosilanes begin to exchange Cl for F on fluoride powders, which tests only an order. Over 14 cases, the path's highest point over the free reagent in r²SCAN+rVV10 put 16 of 22 like pairs (73%) in the measured order, where the mark was 75% and chance gives 50%. No other reagent or sort of surface was tested. Si(CH₃)₄, which doesn't react, lay above SiCl₄ on 5 of the 5 fluorides that have both values, where the mark was 5 of 6. No single step's measured barrier was found.", "A search with twice the effort and another seed led DFT to a highest saddle or a product over 0.1 eV lower in 8 of 28 repeated cases (by up to 1.19 eV), and to another sort of outcome in 3. On bare oxides alone, it found a lower one in 4 of 7. A finer k-mesh changed 14 cases' energies by 0.003 eV on average (0.4% of their mean size), and by at most 0.01.", "Molecules and crystals passed our check of the changes between like cases, against measured or tabulated enthalpies, which include the vibrations that these energies lack. r²SCAN+rVV10's mean errors, with their shares of the enthalpies' mean size, were 0.17 eV (5%) for 19 sublimations of halides, 0.10 eV (9%) for 13 gaseous dimers and adducts, 0.31 eV (33%) for 9 gas reactions that each exchange two to four F for Cl (half of it from InF₃ alone) and 0.33 eV (35%) for 4 reactions that form gaseous acetylacetonates. In the first two groups its values mostly lie above the enthalpies. On r²SCAN+rVV10's structures the four shares were 4, 8, 50 and 52% in HSE06-D3(BJ); 11, 10, 39 and 46% in rev-vdW-DF2; 43, 42, 41 and 53% in RPBE; 4, 5, 35 and 24% in ωB97M-V.", "Energies are electronic ones, extrapolated to no smearing, with no zero-point, thermal or entropy terms and no spin–orbit coupling. They hold for this slab and coverage, and the slab's size wasn't varied for this case."], "doubts": ["Some of these results are doubtful; see the notes after them."], "reacting_bonds": {"site_and_mechanism": "Sn goes to a terminal F of the same Sn atom", "bonds_to_form": ["O158–Sn13", "Sn151–F79"], "bonds_to_break": ["Sn151–O152", "Sn151–O158"], "bonds_free_to_break_or_stay": ["F79–Sn13"]}, "outcome": "One saddle was found on the path. The step's largest rise is from the path's end to the products apart.", "values": [{"quantity": "barrier, for a later part of the step", "definition": "The energy of the saddle less that of the path's start.", "eV": {"r²SCAN+rVV10": 0.17, "HSE06-D3(BJ)": 0.03, "rev-vdW-DF2": 0.19, "RPBE": -0.01, "ωB97M-V": 0.16}, "agreement": "The slab's 4 methods with dispersion span 0.16 eV, or 94% of r²SCAN+rVV10's value.", "zero_point_term_to_add_eV": {"r²SCAN+rVV10": -0.01}}, {"quantity": "saddle's energy from the gas, for a later part of the step", "definition": "The energy of the saddle less that of the reactants apart. It's negative where the saddle lies below the gas's level.", "eV": {"r²SCAN+rVV10": -1.59, "HSE06-D3(BJ)": -1.34, "rev-vdW-DF2": -1.48, "RPBE": 0.24, "ωB97M-V": -1.64}, "agreement": "The slab's 4 methods with dispersion agree on the sign, and span 0.30 eV, or 19% of r²SCAN+rVV10's value. RPBE, without dispersion, has the opposite sign to r²SCAN+rVV10."}, {"quantity": "reverse barrier, for a part of the step", "definition": "The energy of the saddle less that of the path's end.", "eV": {"r²SCAN+rVV10": 0.18, "HSE06-D3(BJ)": 0.21, "rev-vdW-DF2": 0.07, "RPBE": 0.12, "ωB97M-V": 0.15}, "agreement": "The slab's 4 methods with dispersion span 0.14 eV, or 78% of r²SCAN+rVV10's value.", "zero_point_term_to_add_eV": {"r²SCAN+rVV10": -0.01}}, {"quantity": "largest rise", "definition": "Each method's own largest rise from one state to a later one, between the reactants and the products, among the states that it calculated. In r²SCAN+rVV10 it's from the path's end to the products apart.", "eV": {"r²SCAN+rVV10": 0.93, "HSE06-D3(BJ)": 0.79, "rev-vdW-DF2": 0.85, "RPBE": 0.25, "ωB97M-V": 0.97}, "agreement": "The slab's 4 methods with dispersion span 0.18 eV, or 19% of r²SCAN+rVV10's value."}, {"quantity": "reaction energy", "definition": "The energy of the products apart less that of the reactants apart. It's negative where the step releases energy. The surface after was relaxed from this path's end, and may not be in its lowest form.", "eV": {"r²SCAN+rVV10": -0.83, "HSE06-D3(BJ)": -0.76, "rev-vdW-DF2": -0.81, "RPBE": -0.4, "ωB97M-V": -0.83}, "agreement": "The slab's 4 methods with dispersion agree on the sign, and span 0.07 eV, or 8% of r²SCAN+rVV10's value. RPBE, without dispersion, has the same sign as r²SCAN+rVV10."}, {"quantity": "reaction energy before anything leaves", "definition": "The energy of the path's end less that of the reactants apart.", "eV": {"r²SCAN+rVV10": -1.76, "HSE06-D3(BJ)": -1.55, "rev-vdW-DF2": -1.55, "RPBE": 0.12, "ωB97M-V": -1.79}, "agreement": "The slab's 4 methods with dispersion agree on the sign, and span 0.24 eV, or 14% of r²SCAN+rVV10's value. RPBE, without dispersion, has the opposite sign to r²SCAN+rVV10."}, {"quantity": "desorption energy of what leaves", "definition": "The energy of the products apart less that of the path's end. It includes the surface's relaxation afterwards, and no barrier to it was searched for.", "eV": {"r²SCAN+rVV10": 0.93, "HSE06-D3(BJ)": 0.79, "rev-vdW-DF2": 0.74, "RPBE": -0.52, "ωB97M-V": 0.96}, "agreement": "The slab's 4 methods with dispersion agree on the sign, and span 0.22 eV, or 24% of r²SCAN+rVV10's value. RPBE, without dispersion, has the opposite sign to r²SCAN+rVV10."}], "notes": ["No rate is given, since the barrier or the vibrations that were calculated don't support one."], "states": {"about": "All of these are r²SCAN+rVV10's, unless a key names another method. An atom's number is its place in the cell, and a bonded neighbour is any atom within about 1.3 times the sum of the covalent radii, which at a saddle can be a mere contact. Energies count from the surface before the step, with any arriving gas far away. An imaginary wavenumber is from DFT's curvature along a direction that the optimiser's model gave, so its size is a lower limit. Stiff vibrations are the harmonic ones above 1300 cm⁻¹, of the atoms around the reacting bonds alone. A slab's gap and edges are those of the whole thin slab at its k-points, surface states and underside included, so they aren't the material's own. Where a molecule has no bound empty level, its LUMO is a state of its box. The dipole is the whole cell's, and is positive where its positive end is on top.", "in_order": [{"state": "the surface before the step", "is": "a minimum", "lengths_Å": {"F79–Sn13": 1.87}, "bonded_neighbours_Å": {"Sn13": "F79 1.87, F80 1.89, F117 2.03, F78 2.03, F83 2.03, F92 2.03", "F79": "Sn13 1.87"}, "bader_charges_e": {"Sn13": 2.87, "F79": -0.66}, "gap_eV": {"r²SCAN+rVV10": 4.47, "HSE06-D3(BJ)": 5.94}, "band_edges_from_the_vacuum_eV": {"r²SCAN+rVV10": {"highest_filled": -11.32, "lowest_empty": -6.85}, "HSE06-D3(BJ)": {"highest_filled": -12.55, "lowest_empty": -6.61}}, "dipole_e_Å": 0.0}, {"state": "the arriving gas", "is": "a molecule of SnC₁₀H₁₄O₄", "lengths_Å": {"Sn151–O152": 2.26, "Sn151–O158": 2.15}, "stiff_vibrations_per_cm": [1402, 1562], "bonded_neighbours_Å": {"Sn151": "O158 2.15, O172 2.15, O152 2.26, O166 2.26", "O152": "C153 1.26, Sn151 2.26", "O158": "C156 1.28, Sn151 2.15"}, "bader_charges_e": {"Sn151": 1.45, "O152": -1.24, "O158": -1.25}, "homo_lumo_gap_eV": {"r²SCAN+rVV10": 3.75, "HSE06-D3(BJ)": 4.62}}, {"state": "the path's start", "is": "a minimum", "energy_eV": -1.76, "lengths_Å": {"O158–Sn13": 2.09, "Sn151–F79": 2.61, "Sn151–O152": 2.32, "Sn151–O158": 4.12, "F79–Sn13": 2.17}, "stiff_vibrations_per_cm": [1493], "bonded_neighbours_Å": {"Sn13": "F80 1.90, F83 2.12, F117 2.16, F79 2.17, F92 2.24, F78 2.26, O158 2.09, O152 2.19", "F79": "Sn13 2.17, Sn4 2.19", "Sn151": "O166 2.12, O172 2.17, O152 2.32", "O152": "C153 1.33, Sn13 2.19, Sn151 2.32", "O158": "C156 1.28, Sn13 2.09"}, "bader_charges_e": {"Sn13": 2.78, "F79": -0.77, "Sn151": 1.55, "O152": -1.24, "O158": -1.19, "sum over the atoms from the gas": 0.41}, "gap_eV": {"r²SCAN+rVV10": 1.96, "HSE06-D3(BJ)": 2.69}, "dipole_e_Å": 2.41, "other_bonds_since_the_reactants": "Sn4–F79 and Sn13–O152 formed"}, {"state": "the saddle", "is": "a saddle", "energy_eV": -1.59, "lengths_Å": {"O158–Sn13": 2.08, "Sn151–F79": 2.29, "Sn151–O152": 2.73, "Sn151–O158": 3.94, "F79–Sn13": 2.06}, "angles_deg": {"Sn151–O158–Sn13": 70, "F79–Sn13–O158": 95, "O152–Sn151–F79": 59, "O158–Sn151–F79": 51, "Sn13–F79–Sn151": 122}, "imaginary_wavenumber_per_cm": 41, "stiff_vibrations_per_cm": [1309, 1486], "bonded_neighbours_Å": {"Sn13": "F80 1.91, F79 2.06, F78 2.19, F83 2.20, F117 2.20, F92 2.35, O158 2.08, O152 2.14", "F79": "Sn13 2.06, Sn151 2.29", "Sn151": "O166 2.11, O172 2.19, F79 2.29", "O152": "C153 1.30, Sn13 2.14", "O158": "C156 1.29, Sn13 2.08"}, "bader_charges_e": {"Sn13": 2.78, "F79": -0.77, "Sn151": 1.56, "O152": -1.23, "O158": -1.19}, "gap_eV": {"r²SCAN+rVV10": 1.77, "HSE06-D3(BJ)": 2.5}, "dipole_e_Å": 2.22}, {"state": "the path's end", "is": "a minimum", "energy_eV": -1.76, "lengths_Å": {"O158–Sn13": 2.05, "Sn151–F79": 2.16, "Sn151–O152": 3.75, "Sn151–O158": 4.28, "F79–Sn13": 2.15}, "stiff_vibrations_per_cm": [1351, 1521], "bonded_neighbours_Å": {"Sn13": "F80 1.92, F78 2.13, F83 2.14, F79 2.15, F117 2.25, F92 2.39, O158 2.05, O152 2.09", "F79": "Sn13 2.15, Sn151 2.16", "Sn151": "O166 2.13, O172 2.14, F79 2.16", "O152": "C153 1.28, Sn13 2.09", "O158": "C156 1.29, Sn13 2.05"}, "bader_charges_e": {"Sn13": 2.78, "F79": -0.78, "Sn151": 1.57, "O152": -1.21, "O158": -1.19}, "gap_eV": {"r²SCAN+rVV10": 1.71, "HSE06-D3(BJ)": 2.44}, "dipole_e_Å": 2.19, "other_bonds_since_the_reactants": "Sn13–O152 formed"}, {"state": "the surface after the step", "is": "a minimum", "lengths_Å": {"O158–Sn13": 2.02}, "stiff_vibrations_per_cm": [1333, 1513], "bonded_neighbours_Å": {"Sn13": "F80 1.91, F117 2.11, F78 2.11, F83 2.12, F92 2.12, O158 2.02, O152 2.08", "O152": "C153 1.29, Sn13 2.08", "O158": "C156 1.30, Sn13 2.02"}, "bader_charges_e": {"Sn13": 2.79, "O152": -1.22, "O158": -1.2}, "gap_eV": {"r²SCAN+rVV10": 1.89, "HSE06-D3(BJ)": 2.67}, "band_edges_from_the_vacuum_eV": {"r²SCAN+rVV10": {"highest_filled": -7.31, "lowest_empty": -5.42}, "HSE06-D3(BJ)": {"highest_filled": -7.83, "lowest_empty": -5.17}}, "dipole_e_Å": 1.31, "other_bonds_since_the_reactants": "Sn13–O152 formed"}, {"state": "the leaving gas", "is": "a molecule of SnC₅H₇O₂F", "lengths_Å": {"Sn151–F79": 1.96}, "bonded_neighbours_Å": {"F79": "Sn151 1.96", "Sn151": "F79 1.96, O166 2.13, O172 2.13"}, "bader_charges_e": {"F79": -0.76, "Sn151": 1.44}, "homo_lumo_gap_eV": {"r²SCAN+rVV10": 3.84, "HSE06-D3(BJ)": 4.66}}]}, "structures": {"about": "Positions in Å of the reacting groups and the atoms that hold them, with the vacuum along +z. The minima and saddles are r²SCAN+rVV10's. The slab is periodic in its plane, so two bonded atoms may be printed a cell apart.", "the path's start": "Sn4 10.01 -1.21 15.79; Sn13 6.64 -0.08 16.12; F78 6.87 2.08 15.52; F79 8.73 0.48 16.33; F80 6.85 -0.07 14.23; F83 8.00 -1.72 16.18; F92 5.55 -1.89 15.37; F117 4.62 0.64 15.83; Sn151 8.92 1.19 18.84; O152 6.82 1.23 17.86; C153 5.77 1.55 18.61; C154 5.69 2.96 19.07; C155 4.83 0.62 18.95; C156 4.91 -0.72 18.54; C157 3.99 -1.73 19.13; O158 5.74 -1.16 17.68; H159 5.42 3.60 18.22; H160 6.65 3.32 19.44; H161 4.92 3.07 19.83; H162 4.00 0.92 19.57; H163 3.16 -1.89 18.43; H164 3.58 -1.39 20.08; H165 4.49 -2.69 19.23; O166 8.38 -0.85 19.00; C167 7.81 -1.54 19.91; C168 7.69 -2.99 19.62; C169 7.31 -0.99 21.10; C170 7.31 0.36 21.43; C171 6.64 0.83 22.68; O172 7.84 1.29 20.72; H173 7.04 -3.13 18.76; H174 7.30 -3.56 20.47; H175 8.66 -3.39 19.33; H176 6.85 -1.68 21.81; H177 6.29 0.01 23.30; H178 5.79 1.46 22.40; H179 7.32 1.47 23.24", "the saddle": "Sn4 10.21 -1.34 15.65; Sn13 6.65 0.10 16.26; F78 6.81 2.13 15.46; F79 8.45 0.85 16.90; F80 6.71 -0.05 14.36; F83 8.24 -1.38 15.97; F92 5.56 -1.89 15.65; F117 4.53 0.59 15.87; Sn151 8.67 1.88 18.93; O152 6.21 1.50 17.83; C153 5.18 1.38 18.62; C154 4.62 2.64 19.15; C155 4.71 0.14 19.02; C156 5.40 -1.04 18.75; C157 5.05 -2.27 19.52; O158 6.37 -1.15 17.91; H159 4.43 3.34 18.34; H160 5.36 3.11 19.80; H161 3.69 2.47 19.70; H162 3.85 0.09 19.67; H163 4.20 -2.76 19.03; H164 4.76 -2.02 20.54; H165 5.88 -2.98 19.50; O166 9.04 -0.15 19.39; C167 8.52 -0.98 20.20; C168 8.96 -2.40 20.03; C169 7.57 -0.64 21.17; C170 7.02 0.63 21.34; C171 6.00 0.87 22.41; O172 7.31 1.66 20.62; H173 8.55 -2.77 19.08; H174 8.62 -3.04 20.84; H175 10.04 -2.44 19.92; H176 7.22 -1.43 21.83; H177 5.78 -0.02 22.99; H178 5.08 1.24 21.94; H179 6.36 1.66 23.07", "the path's end": "Sn4 10.26 -1.29 15.56; Sn13 6.59 0.19 16.23; F78 7.02 2.09 15.38; F79 8.28 0.99 17.28; F80 6.55 -0.01 14.32; F83 8.31 -1.02 15.80; F92 5.65 -1.93 15.67; F117 4.42 0.43 15.69; Sn151 9.17 2.16 18.88; O152 5.72 1.60 17.50; C153 5.02 1.35 18.55; C154 4.40 2.54 19.18; C155 4.90 0.09 19.13; C156 5.69 -1.01 18.82; C157 5.63 -2.24 19.67; O158 6.54 -1.06 17.85; H159 3.99 3.21 18.43; H160 5.19 3.09 19.70; H161 3.63 2.26 19.90; H162 4.22 -0.01 19.97; H163 4.86 -2.90 19.26; H164 5.38 -2.00 20.70; H165 6.57 -2.78 19.61; O166 9.85 0.27 19.60; C167 9.25 -0.59 20.32; C168 9.85 -1.96 20.34; C169 8.10 -0.33 21.08; C170 7.37 0.86 21.07; C171 6.30 1.08 22.09; O172 7.55 1.83 20.25; H173 9.55 -2.46 19.42; H174 9.52 -2.55 21.19; H175 10.94 -1.89 20.31; H176 7.77 -1.10 21.76; H177 6.02 0.17 22.60; H178 5.43 1.54 21.63; H179 6.68 1.79 22.83"}, "notes_on_the_results": {"doubts": ["At the path's start Sn151–O158 parted already. No saddle was located for that, and one may lie higher.", "At the path's start F79 has already moved 2.6 Å, and bonded to a new metal atom. That move's saddle wasn't sought, and may be the higher one."]}, "run_times": ["search for a molecule's low forms with the learned potential OrbMol-v2, 2 runs (16 to 29 atoms): 108 to 932 s each on 8 vCPUs (AMD EPYC).", "search for the step's paths with the learned potential PET-MAD and D3(BJ) (179 atoms): 21,509 s on 16 vCPUs (Intel Xeon).", "r²SCAN+rVV10 relaxation, with the learned potential PET-MAD choosing the steps, 13 runs (150 to 179 atoms): 55 to 2,713 s each on 16 vCPUs (AMD EPYC, Intel Xeon).", "r²SCAN+rVV10 single point, with a search for lower electronic states, 16 runs (150 to 179 atoms): 83 to 1,705 s each on 16 vCPUs (AMD EPYC, AMD EPYC 9755, Intel Xeon, Intel Xeon 6975P-C).", "r²SCAN+rVV10 relaxation of a molecule in the DFT code, with the learned potential PET-MAD choosing the steps, 2 runs (29 atoms): 73 to 370 s each on 16 vCPUs (AMD EPYC).", "r²SCAN+rVV10 single point of a molecule in the DFT code, with a search for lower electronic states, 2 runs (29 atoms): 47 s each on 16 vCPUs (AMD EPYC).", "r²SCAN+rVV10 search for saddles and their ends in the DFT code, with the learned potential PET-MAD choosing the steps, 3 runs (179 atoms): 1,797 to 5,367 s each on 16 vCPUs (Intel Xeon).", "r²SCAN+rVV10 relaxation of a molecule in the DFT code, with the learned potential PET-MAD choosing the steps, 2 runs (16 atoms): 40 to 56 s each on 8 vCPUs (AMD EPYC).", "r²SCAN+rVV10 single point of a molecule in the DFT code, with a search for lower electronic states, 3 runs (16 atoms): 53 to 55 s each on 8 vCPUs (AMD EPYC, AMD EPYC 9755).", "rev-vdW-DF2 single point of a molecule in the DFT code, with a search for lower electronic states, 2 runs (29 atoms): 32 to 41 s each on 16 vCPUs (AMD EPYC).", "RPBE single point of a molecule in the DFT code, with a search for lower electronic states, 2 runs (29 atoms): 17 to 22 s each on 16 vCPUs (AMD EPYC, Intel Xeon).", "HSE06-D3(BJ) single point of a molecule in the DFT code, with a search for lower electronic states, 4 runs (16 to 29 atoms): 10 to 19 s each on one H200.", "ωB97M-V single point of a molecule in the DFT code, with a search for lower electronic states, 2 runs (16 to 29 atoms): 19 to 26 s each on one H100.", "rev-vdW-DF2 single point of a molecule in the DFT code, with a search for lower electronic states, 2 runs (16 atoms): 34 to 44 s each on 8 vCPUs (AMD EPYC).", "RPBE single point of a molecule in the DFT code, with a search for lower electronic states, 2 runs (16 atoms): 20 to 27 s each on 8 vCPUs (AMD EPYC).", "rev-vdW-DF2 single point, with a search for lower electronic states, 3 runs (150 to 163 atoms): 56 to 114 s each on 16 vCPUs (AMD EPYC).", "RPBE single point, with a search for lower electronic states, 3 runs (150 to 163 atoms): 42 to 120 s each on 16 vCPUs (AMD EPYC, Intel Xeon).", "HSE06-D3(BJ) single point, with a search for lower electronic states (150 atoms): 22 s on one H100.", "ωB97M-V single point, with a search for lower electronic states (150 atoms): 41 s on one H100.", "rev-vdW-DF2 single points on 4 structures in the DFT code, with a search for lower electronic states (179 atoms): 732 s on 16 vCPUs (AMD EPYC 9755).", "RPBE single points on 4 structures in the DFT code, with a search for lower electronic states (179 atoms): 374 s on 16 vCPUs (AMD EPYC).", "HSE06-D3(BJ) single points on 4 structures in the DFT code, with a search for lower electronic states (179 atoms): 121 s on one H100.", "ωB97M-V single points on 4 structures in the DFT code, with a search for lower electronic states (179 atoms): 229 s on one H100.", "r²SCAN+rVV10 force constants by finite differences in the DFT code, 6 runs (29 to 179 atoms): 433 to 3,481 s each on 16 vCPUs (AMD EPYC, Intel Xeon).", "r²SCAN+rVV10 force constants by finite differences in the DFT code (16 atoms): 155 s on 8 vCPUs (AMD EPYC).", "search for bound states with the learned potential PET-MAD and D3(BJ) (179 atoms): 1,229 s on 16 vCPUs (AMD EPYC).", "HSE06-D3(BJ) single point, with a search for lower electronic states, 2 runs (150 to 163 atoms): 19 s each on one H200.", "ωB97M-V single point, with a search for lower electronic states, 2 runs (150 to 163 atoms): 40 to 45 s each on one H200.", "search for low forms with the learned potential PET-MAD and D3(BJ) (163 atoms): 2,101 s on 16 vCPUs (AMD EPYC).", "r²SCAN+rVV10 relaxation of a molecule in the DFT code, with the learned potential OrbMol-v2 choosing the steps, 2 runs (16 to 29 atoms): 28 to 823 s each on 16 vCPUs (AMD EPYC).", "ωB97M-V single point of a molecule in the DFT code, with a search for lower electronic states, 2 runs (16 to 29 atoms): 23 to 29 s each on one H200."]}